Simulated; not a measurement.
{"formula": "GdCrBr6", "space_group": "C2", "property": "orbital make-up of the electronic states", "method": {"name": "r²SCAN+U+rVV10 (U = 1 eV on Cr), with Löwdin's projections of the states", "program": "our DFT code", "known_error": "In our tests on eleven compounds of Cr to Ni, VASP's U, which acts on other orbitals than our DFT code's, gave the d states 1 to 9 points more of the valence edge, in one made the lowest empty state another band's, and moved the d states' centre up by up to 0.4 eV and the anion's p down by up to 0.6 in the five where those were compared, while another choice of orbitals often changes a share by 10 to 60% of itself."}, "notes": ["Our DFT code projects the states on free atoms' orbitals, made orthogonal by Löwdin's method, and our own script averages over energy, so counts and shares are approximate.", "A shell's centre is the mean energy of the middle 80% of its filled states, over all its element's atoms, and its marks are the means around their 10% and 90% points. Its count includes its share of the bonds, so a formally empty shell has one too.", "r²SCAN puts Gd's filled 4f states about 3 eV too high, and its empty ones too low.", "The U lowers the filled states of the shell that it acts on and raises the empty ones, so these figures depend on its size.", "The shares of the highest filled and the lowest empty state are means over any states that are degenerate with them. Those within 0.3 eV can differ, since a flatter band nearby can outweigh that state.", "The rest of the states lies in shells that aren't named, such as most elements' outer s, or in no orbital, as between the atoms. Most metals' empty p shells aren't projected on, so their neighbours' counts and shares take in part of that weight.", "The d shell of Gd is wide enough to take in part of the neighbours' states, so its weight in the filled states can be too high.", "These states are calculated without spin–orbit coupling, which would split Br 4p and Gd 4f.", "The remaining notes are on the crystal's structure and ground state.", "In our tests on five chlorides and bromides, the gap in r²SCAN with a U was up to 1.5 eV too narrow.", "r²SCAN+U+rVV10 can choose the wrong magnetic order, or give one to a crystal that really has none."], "caution": "The crystal's structure or ground state is in some doubt; see the notes after the results.", "structure": {"cell": {"a": 6.755, "b": 11.694, "c": 6.614, "beta": 109.77}, "sites": [["Gd", "2a", 0, 0, 0], ["Cr", "2a", 0, 0.3324, 0], ["Br", "4c", 0.2246, 0.3304, 0.763], ["Br", "4c", 0.231, 0.1824, 0.2461], ["Br", "4c", 0.2285, 0.4842, 0.2428]], "relaxed_in": "r²SCAN+U+rVV10 (U = 1 eV on Cr)", "starting_structure": "a calculated one from the Open Quantum Materials Database"}, "values": {"filled_shells": {"Gd 5d": {"electrons_per_atom": 1.7, "centre_eV": null, "lower_mark_eV": null, "upper_mark_eV": -0.7}, "Gd 4f": {"electrons_per_atom": 7.1, "centre_eV": -3.81, "lower_mark_eV": -3.9, "upper_mark_eV": -3.7}, "Cr 3d": {"electrons_per_atom": 4.5, "centre_eV": -2.09, "lower_mark_eV": -3.6, "upper_mark_eV": -0.6}, "Br 4p": {"electrons_per_atom": 5.3, "centre_eV": -1.58, "lower_mark_eV": -3.1, "upper_mark_eV": -0.3}}, "shares_within_0.3_eV_of_the_valence_band_top_percent": {"Br 4p": 92, "Cr 3d": 5, "Gd 5d": 1, "Gd 4f": 1, "the rest": 1}, "shares_within_0.3_eV_of_the_conduction_band_bottom_percent": {"Cr 3d": 55, "Br 4p": 37, "Gd 4f": 2, "Gd 5d": 1, "the rest": 4}, "shares_of_the_highest_filled_state_percent": {"Br 4p": 94, "Cr 3d": 5, "Gd 4f": 1, "the rest": 1}, "shares_of_the_lowest_empty_state_percent": {"Cr 3d": 60, "Br 4p": 34, "Gd 4f": 1, "Gd 5d": 1, "the rest": 5}, "other_spins_edge_below_the_valence_band_top_eV": 0.02, "other_spins_edge_above_the_conduction_band_bottom_eV": 1.36, "top_and_bottom_have_opposite_spins": false}, "ground_state": {"method": "r²SCAN+U+rVV10", "program": "our DFT code", "energy_above_hull_meV_per_atom": 38, "magnetic_order": "ferrimagnetic", "kind_of_order_is_decided_in_this_method": false}, "notes_on_the_results": {"notes": ["Part of Gd 5d lies far down, among the s bands, which pull its lower mark down to −13.8 eV, and can pull its centre too, which comes out at −3.28 eV, so neither is given as a value.", "Energies are from the valence-band top, and states are counted down to −12 eV, or −17 for Gd 5d, Cr 3d and Br 4p. A shell may have gaps between its marks, so its centre is a mean and needn't be a level. Weight in a distant band can pull a mark far out, and the centre too.", "The remaining notes are on the crystal's structure and ground state.", "The magnetic order is undecided, since the lowest states are too close to rank with confidence.", "The gap depends on the order: in r²SCAN+U+rVV10 and on the same k-points, another state, with opposed spins and no net moment, has a gap that is 0.17 eV wider."]}, "run_times": {"this_property": ["Our DFT code, r²SCAN+U+rVV10 single point with density of states (8 atoms, 100 k-points, 900-point k-mesh for the density of states, spin-polarised): 2.1 min on 16 vCPUs (Intel Xeon)."]}}